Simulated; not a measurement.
{"formula": "KNd2CuS4", "space_group": "Cmcm", "property": "lattice thermal conductivity", "of": {"temperature_K": 600}, "method": {"name": "the phonons' Boltzmann equation with three-phonon, four-phonon and isotope scattering, and wave-like tunnelling between branches, on forces from r²SCAN", "program": "Our DFT code, phono3py 4.13 and FourPhonon 1.3, with our own scripts for the force constants", "known_error": "In our test of r²SCAN near 300 K on 7 crystals with such strongly damped phonons, it was typically a factor of 1.4 from the measured value, and mostly too low."}, "notes": ["The conductivity is a mean over directions, for the perfect lattice as it is at 0 K, whether or not that survives to this temperature.", "The force constants were fitted to the forces in 86 randomly displaced supercells, with Born charges found by perturbation theory in our DFT code with r²SCAN.", "The strongest bonds set the cubic forces' share, which says little of a loosely held atom.", "The carriers' medians are weighted by the heat that each mode carries, and that of the free path needn't be the product of the other two. These medians follow whichever modes still carry the heat, so more scattering can raise them.", "Branches are counted from the lowest at each wavevector.", "The phonons' mesh has 750 wavevectors, and a listed mode's share of the heat is that of all its equivalent wavevectors together. The modes nearest Γ also stand for the longer waves that the mesh misses, so their shares, and those of the lowest frequencies, depend on the mesh. The four-phonon rates are sampled at random, so the lifetime and share of a mode that is scattered mostly that way can be far off.", "Tunnelling between branches is in the conductivity, and is left out of the shares of the heat and of the medians.", "The 4f levels of Nd, which scatter phonons and hold heat in a real crystal, are left out.", "An element's sites are numbered in the order in which the structure lists them.", "Wavevectors q are in the reciprocal axes of the conventional cell.", "Our tests of these vibrations against measurement had no crystal with a partly filled 4f shell in the core.", "The remaining notes are on the crystal's structure and ground state.", "Nd is calculated as trivalent, with its 4f electrons held in the core, so their moment and levels are left out. Its PAW file is pslibrary's, regenerated with an added f projector that was set by agreement with VASP.", "r²SCAN puts Cu's and Ag's filled d levels too high, so such a compound's gap is typically 0.6 to 1.1 eV too narrow, and can close."], "caution": "Some of these results are doubtful; see the notes after them.", "values": {"conductivity_W_per_m_K": 1.0, "conductivity_by_axis_W_per_m_K": {"a": 1.4, "b": 0.82, "c": 0.93}, "isotopically_pure_conductivity_W_per_m_K": 1.0, "conductivity_in_100_nm_grains_W_per_m_K": 0.87, "conductivity_by_axis_within_one_100_nm_grain_W_per_m_K": {"a": 1.2, "b": 0.65, "c": 0.75}, "frequency_below_which_heat_is_carried_in_100_nm_grains_cm-1": {"50%": 47, "90%": 122}, "percent_of_heat_by_the_lowest_three_branches_in_100_nm_grains": 62, "lattice_thermal_diffusivity_mm2_per_s": 0.63, "isochoric_heat_capacity_MJ_per_m3_K": 1.65, "heat_carriers": {"median_free_path_nm": 13, "median_speed_km_per_s": 2.2, "median_lifetime_ps": 5.4, "percent_of_heat_capacity_that_carries_half_the_heat": 0.74}, "frequency_below_which_heat_is_carried_cm-1": {"50%": 40, "90%": 102}, "percent_of_heat_by_frequency_cm-1": {"0 to 20": 17, "20 to 40": 33, "40 to 60": 26, "60 to 80": 9, "80 to 100": 5, "100 to 120": 2, "120 to 140": 3, "140 to 160": 1, "over 160": 5}, "percent_of_heat_by_branch": {"1": 26, "2": 24, "3": 19, "4": 7, "5": 7, "6": 2, "7 to 48": 16}, "modes_that_carry_the_most_heat": [{"branch": 3, "at": "q = (0, 1/5, 0)", "equivalent_wavevectors": 2, "frequency_cm-1": 20, "speed_km_per_s": 4.1, "lifetime_ps": 32, "percent_of_heat": 3.1}, {"branch": 3, "at": "q = (0, 0, 1/5)", "equivalent_wavevectors": 2, "frequency_cm-1": 22, "speed_km_per_s": 4.4, "lifetime_ps": 27, "percent_of_heat": 3.0}, {"branch": 1, "at": "q = (0, 1/5, 1/5)", "equivalent_wavevectors": 4, "frequency_cm-1": 15, "speed_km_per_s": 2.2, "lifetime_ps": 43, "percent_of_heat": 2.2}, {"branch": 3, "at": "q = (0, 1/5, 1/5)", "equivalent_wavevectors": 4, "frequency_cm-1": 29, "speed_km_per_s": 3.8, "lifetime_ps": 14, "percent_of_heat": 2.1}, {"branch": 2, "at": "q = (1/15, 1/5, 0)", "equivalent_wavevectors": 4, "frequency_cm-1": 18, "speed_km_per_s": 2.5, "lifetime_ps": 31, "percent_of_heat": 2.1}, {"branch": 2, "at": "q = (1/15, 1/5, 1/5)", "equivalent_wavevectors": 8, "frequency_cm-1": 24, "speed_km_per_s": 2.7, "lifetime_ps": 15, "percent_of_heat": 2.0}, {"branch": 2, "at": "q = (1/15, 0, 1/5)", "equivalent_wavevectors": 4, "frequency_cm-1": 21, "speed_km_per_s": 2.8, "lifetime_ps": 23, "percent_of_heat": 2.0}, {"branch": 3, "at": "q = (1/15, 0, 0)", "equivalent_wavevectors": 2, "frequency_cm-1": 27, "speed_km_per_s": 4.8, "lifetime_ps": 10, "percent_of_heat": 1.7}], "heat_capacity_weighted_anharmonic_linewidth_percent_of_frequency": 7.4, "that_linewidth_without_four_phonon_scattering_percent": 4.6, "cubic_forces_at_classical_thermal_displacements_percent_of_harmonic": 30, "four_phonon_percent_of_heat_carrying_phonons_scattering": 23, "tunnelling_percent_of_conductivity": 21}, "structure": {"cell": {"a": 4.067, "b": 13.876, "c": 14.003}, "sites": [["K", "4c", 0, 0.1068, 0.25], ["Nd", "8f", 0, 0.3652, 0.0622], ["Cu", "4c", 0, 0.8371, 0.25], ["S", "4a", 0, 0, 0], ["S", "4c", 0, 0.4294, 0.25], ["S", "8f", 0, 0.2634, 0.6159]], "relaxed_in": "r²SCAN", "starting_structure": "a measured one from the Crystallography Open Database"}, "ground_state": {"method": "r²SCAN", "program": "our DFT code", "energy_above_hull_meV_per_atom": 0, "magnetic_order_without_4f_moments": "none"}, "notes_on_the_results": {"notes": ["The conductivity would be 34% higher without four-phonon scattering, and 1% lower in the relaxation-time approximation.", "Our own correction for the longest sound waves, which phono3py's mesh samples poorly, gives 10% of the conductivity.", "The grains' walls are taken to scatter every phonon. The conductivity in grains includes 0.22 W/(m K) of tunnelling, which was calculated again with the walls' scattering added to the modes' widths. The values by axis within one grain include tunnelling.", "Tunnelling isn't calculated again for the mean values without four-phonon scattering and with one isotope of each element, but is held at 0.21 W/(m K).", "By the fitted force constants, the lowest optical mode at Γ is 35 cm⁻¹, moving the atoms mostly along b, with 61% of its kinetic energy on Nd, 28% on S (15% on S1 and 11% on S3) and 11% on K; and the lowest mode of the waves that double the cell, at q = (0, 0, 1/2), is 25 cm⁻¹, moving the atoms mostly along b, with 60% of its kinetic energy on Nd and 25% on S (11% on S3). Under 40 cm⁻¹ the fit can be off by tens of cm⁻¹, and can hide a weak instability. A mode can be low because its atoms are heavy, so these shares needn't show which atom is held most loosely.", "At 600 K its phonons are strongly damped. Heat then also shifts their frequencies, which is left out, and can change the value by a third or more.", "A separate calculation of its harmonic spectrum, by frozen waves, found no imaginary mode at its own wavevectors."]}, "run_times": {"this_property": ["Drawing of randomly displaced supercells: 2 s on 4 vCPUs (AMD EPYC).", "Our DFT code, r²SCAN single point, 88 runs: from 13 s (80 atoms, 2 k-points) to 77 s (80 atoms, 16 k-points) on 16 vCPUs, summing to 36 min.", "Our DFT code, r²SCAN single point, 2 runs (48 atoms, 4 k-points): 39 s each on 4 vCPUs (AMD EPYC).", "Our DFT code, r²SCAN DFPT permittivity and Born charges with their ground state (16 atoms, 80 k-points, 320-point k-mesh for the field's response in a reduced basis): 7.0 min on 16 vCPUs (AMD EPYC).", "phono3py and FourPhonon, phonon Boltzmann transport with three-phonon scattering and randomly sampled four-phonon processes, after a fit of force constants to given forces (16 atoms, 750 three-phonon q-points): 12 min on 16 vCPUs (AMD EPYC).", "Together these used 15 vCPU-hours."]}}